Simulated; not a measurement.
{"formula": "Ti4MnN2", "space_group": "Cmcm", "property": "plasma frequency and Fermi velocity", "method": {"name": "r²SCAN", "program": "The DFT code and BoltzTraP2 26.3.1", "known_error": "In our tests on 28 metals, its plasma frequencies missed the measured ones by 13% in the median and were mostly too high, most of all in the magnets Fe and FeSn, at 1.7 and 2.6 times the measured."}, "notes": ["BoltzTraP2 interpolated the bands from 775 irreducible k-points. The sums over the Fermi surface are at 300 K, without spin–orbit coupling. The plasma frequency is Drude's, unscreened. All electrons are taken to have one mean free path λ, which isn't calculated. Correlations that make electrons heavier are left out.", "These are the figures of the magnetic order that is given, and can change much with that order.", "The remaining notes are on the crystal's structure and ground state.", "r²SCAN can give a metal moments that are too large, or that the real one lacks, and can choose the wrong order."], "values": {"plasma_frequency_eV": 2.1, "rms_fermi_velocity_1e5_m_per_s": 2.43, "resistivity_times_mean_free_path_1e-16_ohm_m2": 29.8, "lowest_plasma_frequency_eV": 0.87, "highest_plasma_frequency_eV": 3.05, "resistivity_times_mean_free_path_along_best_axis_1e-16_ohm_m2": 14.8, "resistivity_times_mean_free_path_along_worst_axis_1e-16_ohm_m2": 126}, "structure": {"cell": {"a": 3.019, "b": 10.266, "c": 10.829}, "sites": [["Ti", "4a", 0, 0, 0], ["Ti", "4c", 0, 0.4237, 0.25], ["Ti", "8f", 0, 0.2662, 0.6078], ["Mn", "4c", 0, 0.1073, 0.25], ["N", "8f", 0, 0.3655, 0.0581]], "relaxed_in": "r²SCAN", "starting_structure": "a calculated one from the Alexandria database"}, "ground_state": {"method": "r²SCAN", "program": "dft", "energy_above_hull_meV_per_atom": 82, "magnetic_order": "antiferromagnetic"}, "notes_on_the_results": {"notes": ["The plasma frequency is 3.05 eV along a, 1.77 along c and 0.87 along b, with a root mean square of 2.10. On their own k-mesh, these sums have 0.34 states per eV and atom at the Fermi level.", "The resistivity times λ is 14.8 × 10⁻¹⁶ Ω m² along a, 39.3 along c and 126 along b, with a harmonic mean of 29.8."]}, "run_times": {"this_property": ["r²SCAN single point with band energies, 8 runs (28 atoms, 288 k-points, spin-polarised): from 57 s (bands at 60 k-points) to 8.6 min (bands at 320 k-points) on 16 vCPUs, summing to 20 min.", "BoltzTraP2, band interpolation and Boltzmann transport, 4 runs (28 atoms): from 4 s (26 bands, 60 irreducible k-points) to 12 s (28 bands, 775 irreducible k-points) on 4 vCPUs (AMD EPYC), summing to 26 s.", "Together these used 5.4 vCPU-hours."]}}